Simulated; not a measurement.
{"formula": "Mg2Zn11", "space_group": "Pm-3", "property": "orbital make-up of the electronic states", "method": {"name": "r²SCAN, with Löwdin's projections of the states", "program": "our DFT code", "known_error": "In our tests on 61 crystals, our DFT code and VASP agreed within 0.05 eV on a centre and 1 point on a share nine times in ten, but another choice of orbitals often changes a share by 10 to 60% of itself, and typically moves a centre by 0.1 eV, or by 0.3 for an early metal's d and 0.7 for a metal's p."}, "notes": ["Our DFT code projects the states on free atoms' orbitals, made orthogonal by Löwdin's method, and our own script averages over energy, so counts and shares are approximate.", "A shell's centre is the mean energy of the middle 80% of its filled states, over all its element's atoms, and its marks are the means around their 10% and 90% points. Its count includes its share of the bonds, so a formally empty shell has one too.", "In our tests against measurement (in arXiv:1505.05245 and arXiv:2007.11150), r²SCAN put the d states of Zn and Cd 1.6 to 3.2 eV too high.", "Energies are from the Fermi level, and states are counted down to −17 eV. A shell may have gaps between its marks, so its centre is a mean and needn't be a level. Weight in a distant band can pull a mark far out, and the centre too.", "Densities of states are of both spins, and are converged to about 5%, except beside narrow peaks and in dips. Those at the Fermi level are averaged over about 0.1 eV, so beside a steep edge they take in its tail."], "caution": "Some of these results are doubtful; see the notes after them.", "structure": {"cell": {"a": 8.398}, "sites": [["Mg", "6f", 0.1986, 0, 0.5], ["Zn", "1a", 0, 0, 0], ["Zn", "6g", 0.3388, 0.5, 0], ["Zn", "6h", 0.2702, 0.5, 0.5], ["Zn", "8i", 0.2817, 0.2817, 0.2817], ["Zn", "12j", 0, 0.1578, 0.2635]], "relaxed_in": "r²SCAN", "starting_structure": "a measured one from the Crystallography Open Database"}, "values": {"filled_shells": {"Zn 3d": {"electrons_per_atom": 10.0, "centre_eV": -8.03, "lower_mark_eV": -8.7, "upper_mark_eV": -7.4}}, "states_at_the_fermi_level_per_eV_per_atom": 0.2, "mean_states_per_eV_per_atom_in_ranges_from_the_fermi_level": {"−1.5 to 0 eV": 0.23, "−0.3 to 0 eV": 0.19, "0 to 0.3 eV": 0.19, "0 to 1.5 eV": 0.25}, "shares_at_the_fermi_level_percent": {"Zn 3d": 2, "the rest": 98}, "states_at_the_fermi_level_per_eV_per_atom_of_its_element": {"Zn 3d": 0.005}}, "ground_state": {"method": "r²SCAN", "program": "our DFT code", "energy_above_hull_meV_per_atom": 0, "magnetic_order": "none"}, "notes_on_the_results": {"notes": ["Within 1.5 eV of the Fermi level the density of states, per eV and atom and averaged over about 0.1 eV, is highest (0.32) at the upper end of that range. Within 1.5 eV of the Fermi level it is lowest (0.14) at +0.35 eV.", "The rest of the states lies in shells that aren't named, such as most elements' outer s, or in no orbital, as between the atoms. At the Fermi level it is so large that the named shells are a poor description. Most metals' empty p shells aren't projected on, so their neighbours' counts and shares take in part of that weight.", "The remaining notes are on the crystal's structure and ground state.", "Its volume ends 5% smaller than in the measured structure from which it began, which is beyond the usual error."]}, "run_times": {"this_property": ["Our DFT code, r²SCAN single point with density of states (39 atoms, 5×5×5 k-mesh, 8×8×8 k-mesh for the density of states): 67 s on 16 vCPUs (AMD EPYC)."]}}